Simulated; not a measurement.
{"formula": "FeV2O6", "space_group": "P4_2nm", "property": "magnetic ground state among collinear orders", "method": {"name": "r²SCAN+U (U = 2.5 eV on Fe and 1 eV on V)", "program": "dft", "known_error": "On oxides and halides with a U in our tests, it told rightly whether a magnet has a net moment or is an antiferromagnet in 158 of 184, missed measured ordered moments by 0.3 μB on average, and gave an order to 10 of 11 that really have none. Its competing phases and elements may have used any of our builds. Put on one zero, their energies agreed within 0.13 meV per atom in nine of ten, but about one magnetic run in fifty ended in another state."}, "notes": ["The moments are spins alone, and a site's is that within a sphere whose radius is about 0.4 of its atom's shortest bond.", "A label such as V1 counts that element's sites, in the structure's order.", "In our tests on oxides, the gap in r²SCAN with a U missed measured ones by 0.5 eV on average, and was about as often too wide as too narrow.", "With a U, an order of the d orbitals can distort a crystal far more than it really does."], "caution": "Some of these results are doubtful; see the notes after them.", "structure": {"cell": {"a": 4.504, "c": 8.801}, "sites": [["Fe", "2a", 0, 0, 0], ["V", "2a", 0, 0, 0.3315], ["V", "2a", 0, 0, 0.6578], ["O", "4c", 0.1918, 0.1918, 0.5099], ["O", "4c", 0.206, 0.206, 0.829], ["O", "4c", 0.2081, 0.2081, 0.1737]], "relaxed_in": "r²SCAN+U (U = 2.5 eV on Fe and 1 eV on V)", "starting_structure": "a guess, made by putting other elements into another crystal's structure, and relaxing or resizing it with learned potentials"}, "values": {"magnetic_order": "antiferromagnetic", "kind_of_order_is_decided_in_this_method": true, "net_moment_μB_per_formula_unit": 0.0, "site_moments_μB": {"Fe": [3.92, -3.92], "V1": [0.79, -0.79], "V2": [0.04, -0.04], "O1": [0.06, -0.06], "O2": [0.05, -0.05], "O3": [0.07, -0.07]}, "list_of_orders": [{"order": "the ground state's order (spins opposed in all of the Fe–V1 pairs at 2.94 Å, half at 3.51 Å, all of the Fe–Fe pairs at 4.49 Å and none of the Fe–V1 pairs at 5.92 Å)", "energy_meV_per_magnetic_atom": -21}, {"order": "spins opposed in none of the Fe–V1 pairs at 2.94 Å, half at 3.51 Å, all of the Fe–Fe pairs at 4.49 Å and all of the Fe–V1 pairs at 5.92 Å", "energy_meV_per_magnetic_atom": -14.7}, {"order": "spins opposed in all of the Fe–V1 pairs at 2.94 Å, all at 3.51 Å, none of the Fe–Fe pairs at 4.49 Å and all of the Fe–V1 pairs at 5.92 Å", "energy_meV_per_magnetic_atom": -8.7}, {"order": "parallel spins", "energy_meV_per_magnetic_atom": 0}]}, "ground_state": {"method": "r²SCAN+U", "program": "dft", "energy_above_hull_meV_per_atom": 60}, "notes_on_the_results": {"notes": ["By their coarse meshes of k-points, the list's energies can be several meV off.", "The crystal's relaxation began in space group P4_2/mnm with 18 atoms in the primitive cell, and didn't keep that symmetry.", "Another structure of this formula, one from the Materials Project in space group C2/c, lies 44 meV per atom below the crystal.", "Spins are opposed in all of the Fe–V1 pairs at 2.92 Å and in half at 3.51 Å.", "This is the lowest state found from 15 collinear starts. The list's distances and energies, per magnetic atom, are from rougher runs with fewer k-points, on the structure relaxed from parallel spins. With the two compared states relaxed and with the full k-points, this state lies 26 meV per magnetic atom below parallel spins. The list leaves out further states, from −7.2 up. The atoms that count as magnetic here are all of the Fe and half of the V.", "The electrons with a U may settle in several states, and this is the lowest that a search found in this cell. The orbitals with a U have less symmetry than the starting structure, and the atoms were free to follow."]}}